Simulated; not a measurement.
{"formula": "CsPrS2", "space_group": "R-3m", "property": "point defect", "of": {"defect": "Zr on Pr's site"}, "method": {"name": "HSE06 supercell at one k-point, with the atoms held where r²SCAN+rVV10 left them after a search in PBEsol, and corrected for its size", "program": "VASP 6.6.1, with our DFT code for the band gap and the permittivities, and pydefect 0.10.1 for the correction"}, "notes": ["Charges from +1 to −3 were calculated, in a supercell of 48 atoms whose images lie 12.0 Å apart. There, at one mean-value k-point, away from Γ, VASP relaxed 17 defect structures with PBEsol, and then, with r²SCAN+rVV10, the best at each charge that the defect held. A relaxation stops, often at its first step in the second functional, once it is predicted to gain under 4 meV more in the first or 8 meV in the second, and that gain is counted. One that runs out of steps may have up to 50 meV left. The size correction (after Kumagai and Oba) uses a static permittivity of 8.7 to 14.5 by axis.", "VASP then ran HSE06 on four of the defect's structures and on the perfect cell, with the atoms held. Those are the states that were stable in r²SCAN or might become so, with any other spin that lay lowest in PBEsol but that neither of the two could hold, and the hybrid hasn't tested any other charge. The valence-band top is the perfect cell's highest level, moved by r²SCAN's step from its k-point to the true top, and the gap of 3.0 eV is HSE06's by our DFT code. The 4f electrons of Pr are held in the core, so any band edge, level or trapping that they would bring is left out.", "Only the nearest neighbours are listed, so longer bonds may be left out.", "The remaining notes are on the crystal's structure and ground state.", "Pr is calculated as trivalent, with its 4f electrons held in the core, so their moment and levels are left out. Its PAW file is pslibrary's, regenerated with an added f projector that was set by agreement with VASP.", "The gap in r²SCAN+rVV10 is usually too narrow, but the 4f levels that are left out, above all Pr's and Tb's, can really lie inside a wide gap, and make the real one narrower still."], "caution": "Some of these results are doubtful; see the notes after them.", "values": {"host_band_gap_eV": 3.01, "stable_charges": [1, 0], "further_charges_may_be_stable": true, "transition_levels": [{"charges": "+1/0", "above_valence_band_eV": null, "below_conduction_band_eV": null}]}, "structure": {"cell": {"a": 4.242, "c": 24.194}, "sites": [["Cs", "3a", 0, 0, 0], ["Pr", "3b", 0, 0, 0.5], ["S", "6c", 0, 0, 0.23]], "relaxed_in": "r²SCAN+rVV10", "starting_structure": "a calculated one from the Materials Project"}, "ground_state": {"method": "r²SCAN+rVV10", "program": "our DFT code", "energy_above_hull_meV_per_atom": 0, "magnetic_order_without_4f_moments": "none"}, "notes_on_the_results": {"notes": ["As the Fermi level rises through the gap, the defect's charge goes from +1 to 0. (+1/0) isn't settled: at a charge of 0, the study in r²SCAN, with self-interaction taken out, traps its electron, and the hybrid binds it less than that study does, and by under 0.6 eV if at all, on a structure from that study. It isn't known whether the defect can turn negative.", "Counting from the valence-band top, the study from r²SCAN+rVV10's energies, in the same gap, has (+1/0) at 2.67 eV. That study's energy at a charge of 0 isn't plain r²SCAN's, whose self-interaction tends to spread a carrier. The trapped electron's energy is taken from its orbital, as calculated in the same structure without that carrier.", "At a charge of +1, it has 6 S at 2.64 Å, where Pr had 6 S at 2.89 Å.", "In HSE06 some of the charge is in a band at a charge of −1, so that state is left out.", "With self-interaction taken out, the study in r²SCAN traps an electron 0.34 eV from the conduction-band bottom, at a charge of 0. Methods can differ by half an eV or more on such a carrier, even on one structure.", "Where Zr has a partly filled d or f shell, its levels are less sure, since its structures and spins come from semilocal functionals, and a hybrid too can misplace such a shell. At a charge of −1 the extra electrons spread widely from each of the search's usual starting structures that settled in PBEsol, whose conduction band lies too low. So three distorted starting structures were relaxed again at a k-point where that band lies 0.29 eV higher. None gave a settled structure with those electrons localised in the gap. A DX centre isn't ruled out.", "These further numbers aren't settled. A state at a charge of 0 isn't counted, since a carrier is bound less than in r²SCAN with its self-interaction taken out. If it is counted, then by HSE06's own states, at +1, 0 and −1, (+1/0) lies 0.12 eV below the conduction-band bottom.", "No starting structure put a second electron into the first one's distortion, so a state with two may lie lower than any here, which would deepen its level or add one.", "HSE06 often makes so wide a gap too narrow, by a few tenths of an eV or, in the widest, by over 2 eV, so levels may lie further from one edge or both than is given, and one just inside the true gap may be missed.", "Another form of this crystal is 3 meV per atom lower, so this one may be unstable to a distortion that this supercell can't hold."], "on_the_method": {"known_error": "Twenty donors' levels were 0.13 eV from measured ones on average, but the eight deeper than 0.1 eV were 0.3 off and the worst 1.2."}}, "run_times": {"this_property": ["Our DFT code, r²SCAN single point, 2 runs (4 atoms): 6 s (81 k-points) and 9 s (392 k-points) on 4 vCPUs (Intel Xeon).", "Our DFT code, r²SCAN single point with band energies, 3 runs (4 atoms): from 6 s (81 k-points, bands at 50 k-points) to 6 s (196 k-points, bands at 4 k-points) on 4 vCPUs (Intel Xeon), summing to 18 s.", "Our DFT code, HSE06 single point with band energies (4 atoms, 81 k-points, bands at 1 k-point): 16 s on 16 vCPUs (Intel Xeon).", "Our DFT code, r²SCAN DFPT Γ-point phonons, permittivity and Born charges with their ground state (4 atoms, 196 k-points, 256-point k-mesh for the field's response in a reduced basis, 672-point k-mesh for the sum of the electric susceptibility): 1.8 min on 16 vCPUs (Intel Xeon).", "pydefect, finite-size charge corrections, 26 runs: 1 to 4 s each on 4 vCPUs, summing to 57 s.", "Its runs, timed or not, include those on the perfect crystal, and the semilocal search for the defect's structures."]}}